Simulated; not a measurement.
{"title": "Al(CH₃)₃(g) → Al(CH₃)₂* + CH₃*, at two atoms of one trimer (bare As and bare As) on InAs(111)B-2×2", "sort": "dissociative adsorption", "process": "epitaxy on InAs from the vapour, or its doping, pretreatment or contamination", "equation": "Al(CH₃)₃(g) → Al(CH₃)₂* + CH₃*", "surface": "InAs(111)B-2×2: one As trimer and one rest atom in each 2×2 unit. It is clean. The site is two atoms of one trimer (As and As), which are bare. In the equation, * marks a group on the surface.", "molecules": ["trimethylaluminium"], "series": [{"series": "dissociative adsorption, as the crystal changes (reaction: Al(CH₃)₃(g) → Al(CH₃)₂* + CH₃*; face: (111)B-2×2; cover of the other sites: none; at two atoms of one trimer (bare As and bare As))", "what_changes": "the crystal", "here": "InAs"}, {"series": "dissociative adsorption, as the face changes (reaction: Al(CH₃)₃(g) → Al(CH₃)₂* + CH₃*; crystal: InAs; cover of the other sites: none)", "what_changes": "the face", "here": "(111)B-2×2, at two atoms of one trimer (bare As and bare As)"}, {"series": "dissociative adsorption, as the reaction changes (crystal: InAs; face: (111)B-2×2; cover of the other sites: none; at two atoms of one trimer (bare As and bare As))", "what_changes": "the reaction", "here": "Al(CH₃)₃(g) → Al(CH₃)₂* + CH₃*"}], "method": {"slab": "The slab has 6 atomic layers, and was built at the bulk's r²SCAN+rVV10 lattice constants. Its lowest two layers are held, as is the underside's ending of H on three dangling bonds in four and AsH₃ on the fourth. The top's reconstruction and cover were chosen, and weren't tested against others. For this record DFT relaxed all but the 45 held atoms of the slab's 102 (In₃₆As₄₈H₁₈), in a periodic cell of 14.90 by 14.90 Å at 60° (1.92 nm²) that is 30 Å high.", "dft": "Plane-wave PAW DFT in our DFT code, with a cutoff of 510 eV (around which the plane waves fade out), a 2×2 mesh of k-points shifted from Γ by 0.5 and 0.5 of a step, Gaussian smearing of 0.02 eV and a dipole correction. Each gas is one molecule in a box, at the same cutoff. Structures were converged on r²SCAN+rVV10's own forces, to 0.03 eV/Å unless a doubt says otherwise, by our optimiser, in which a learned potential only chooses the next point. Each energy is then a single point with a search for lower electronic states, magnetic ones included. The values in HSE06-D3(BJ), rev-vdW-DF2, RPBE and ωB97M-V are such single points on r²SCAN+rVV10's structures, and not those methods' own minima or saddles. RPBE has no dispersion term, so can put a state that dispersion binds, as it does a large adsorbed molecule, far too high.", "search": "Paths were searched with the potential PET-MAD (PET-MAD-S 1.6, learned from r²SCAN without spin), with D3(BJ) added. From 2 choices of reacting atoms it relaxed 144 poses with the bonds half made, tried to climb from 21 of them to saddles, and drove the bonds from 26 other starts, and found 13 paths, repeats included. 4 of the lowest paths were then tried in DFT. The record gives one that runs downhill from the gas if there is one, and otherwise the lowest, preferring those without side reactions. Each saddle has a negative curvature in DFT, and was followed down on both sides. A lower path, or another reaction altogether, may exist. Any barrier between the gas and the path's start wasn't searched for in DFT. For the product, DFT also began from a like step's form, with this step's elements put in and relaxed on a learned potential.", "zero_point_terms": "They are harmonic, from the vibrations of 18 atoms at and around the reacting bonds, with all the others held. Each is for r²SCAN+rVV10's own states, and needn't suit a method whose value is between others.", "warnings": "The optimiser's points go through the program's interface for dynamics, which can warn of a trajectory's energy whenever the search jumps to an unrelated structure. A real change of electronic state at a given structure shows against its single point, and is then listed as a doubt."}, "known_errors": ["This sort of step missed our check against measurements. Against 3 measured activation energies of hydrides' and HCl's sticking on Si(001) and Ge(001), with zero-point terms added and the lowest of our mechanisms for each, r²SCAN+rVV10 was off by 0.33 eV on average (98% of their mean size), and too low in each. On the same structures the error was 0.26 eV (77%) in HSE06-D3(BJ), 0.21 eV (62%) in rev-vdW-DF2, 0.19 eV (57%) in RPBE. An apparent activation energy of sticking is only a rough measure of the saddle's energy from the gas.", "In 94 random steps of this kind, a second search with two to four times the tries found a path more than 0.1 eV lower, or one with no barrier, in 6, where barriers averaged 1.0 eV. Six slower ones hadn't ended, and neither search can find a mechanism that wasn't among its routes.", "On our structures, mostly of non-metals, VASP's single points repeated 133 of r²SCAN+rVV10's barriers to 0.008 eV on average (1% of their mean size), and 159 reaction energies to 0.012 eV (1%). A finer k-mesh moved such values by under 0.01 eV on average (under 1%), and by 0.17 eV at most.", "Energies are electronic ones, extrapolated to no smearing, with no zero-point, thermal or entropy terms and no spin–orbit coupling. They hold for this slab and coverage, and the slab's size wasn't varied for this case."], "doubts": ["Some of these results are doubtful; see the notes after them."], "reacting_bonds": {"site_and_mechanism": "Al(CH₃)₂ goes to a surface As atom and CH₃ to the other", "bonds_to_form": ["Al103–As98", "C104–As97"], "bonds_to_break": ["Al103–C104"], "bonds_free_to_break_or_stay": ["As97–As98"]}, "outcome": "One saddle was found on the path.", "values": [{"quantity": "barrier", "definition": "The energy of the saddle less that of the path's start.", "eV": {"r²SCAN+rVV10": 1.32, "HSE06-D3(BJ)": 1.42, "rev-vdW-DF2": 1.23, "RPBE": 1.06, "ωB97M-V": 1.45}, "agreement": "The slab's 4 methods with dispersion span 0.22 eV, or 17% of r²SCAN+rVV10's value.", "zero_point_term_to_add_eV": {"r²SCAN+rVV10": 0.01}}, {"quantity": "saddle's energy from the gas", "definition": "The energy of the saddle less that of the reactants apart. It's negative where the saddle lies below the gas's level.", "eV": {"r²SCAN+rVV10": 0.62, "HSE06-D3(BJ)": 0.52, "rev-vdW-DF2": 0.62, "RPBE": 1.22, "ωB97M-V": 0.71}, "agreement": "The slab's 4 methods with dispersion agree on the sign, and span 0.19 eV, or 31% of r²SCAN+rVV10's value. RPBE, without dispersion, has the same sign as r²SCAN+rVV10.", "zero_point_term_to_add_eV": {"r²SCAN+rVV10": 0.05}}, {"quantity": "reverse barrier, with further reactions", "definition": "The energy of the saddle less that of the path's end. It isn't that of the equation as written, since other bonds have changed too (in the path's end, As4–As97 parted).", "eV": {"r²SCAN+rVV10": 0.06, "HSE06-D3(BJ)": 0.1, "rev-vdW-DF2": 0.05, "RPBE": 0.0, "ωB97M-V": 0.19}, "agreement": "The slab's 4 methods with dispersion span 0.14 eV.", "zero_point_term_to_add_eV": {"r²SCAN+rVV10": -0.02}}, {"quantity": "largest rise", "definition": "Each method's own largest rise from one state to a later one, between the reactants and the products, among the states that it calculated. In r²SCAN+rVV10 it's from the path's start to the saddle.", "eV": {"r²SCAN+rVV10": 1.32, "HSE06-D3(BJ)": 1.42, "rev-vdW-DF2": 1.23, "RPBE": 1.22, "ωB97M-V": 1.45}, "agreement": "The slab's 4 methods with dispersion span 0.22 eV, or 17% of r²SCAN+rVV10's value.", "zero_point_term_to_add_eV": {"r²SCAN+rVV10": 0.01}}, {"quantity": "adsorption energy", "definition": "The energy of the path's start less that of the reactants apart. It's negative where the gas binds, before it reacts. Only places near the reacting sites were searched.", "eV": {"r²SCAN+rVV10": -0.7, "HSE06-D3(BJ)": -0.9, "rev-vdW-DF2": -0.6, "RPBE": 0.17, "ωB97M-V": -0.74}, "agreement": "The slab's 4 methods with dispersion agree on the sign, and span 0.30 eV, or 43% of r²SCAN+rVV10's value. RPBE, without dispersion, has the opposite sign to r²SCAN+rVV10.", "zero_point_term_to_add_eV": {"r²SCAN+rVV10": 0.04}}, {"quantity": "reaction energy, with further reactions", "definition": "The energy of the path's end less that of the reactants apart. It's negative where the step releases energy. The product is the minimum in which this path ends, and may not be the lowest. It isn't that of the equation as written, since other bonds have changed too (in the path's end, As4–As97 parted).", "eV": {"r²SCAN+rVV10": 0.55, "HSE06-D3(BJ)": 0.42, "rev-vdW-DF2": 0.57, "RPBE": 1.22, "ωB97M-V": 0.52}, "agreement": "The slab's 4 methods with dispersion agree on the sign, and span 0.15 eV, or 27% of r²SCAN+rVV10's value. RPBE, without dispersion, has the same sign as r²SCAN+rVV10.", "zero_point_term_to_add_eV": {"r²SCAN+rVV10": 0.07}}, {"quantity": "reaction energy to the lowest product found", "definition": "The same equation's energy, to the lowest product found, which DFT relaxed from a form that this or a like step had reached. This case's series take this value. Its route or site, before it relaxed: Al(CH₃)₂ goes to a surface As atom and CH₃ to the other. In it As97 is bonded to As99, As4 and Al103; As98 is bonded to C104, As6 and As99; Al103 is bonded to C108, C112, As5 and As97; C104 is bonded to H106, H105, H107 and As98.", "eV": {"r²SCAN+rVV10": -1.14, "HSE06-D3(BJ)": -1.47, "rev-vdW-DF2": -0.88, "RPBE": 0.09, "ωB97M-V": -1.23}, "agreement": "The slab's 4 methods with dispersion agree on the sign, and span 0.59 eV, or 52% of r²SCAN+rVV10's value. RPBE, without dispersion, has the opposite sign to r²SCAN+rVV10."}], "rate_constants": {"about": "log₁₀ of rates in s⁻¹ over one saddle at one site, by harmonic transition-state theory. Each takes its method's energies, and r²SCAN+rVV10's quantum vibrations of the atoms that the zero-point terms cover, with those under 50 cm⁻¹ raised to that. The spread is that of the methods with dispersion. It isn't the whole error, since tunnelling, other paths, anharmonic motion and the other atoms' entropy are left out. None is given where a barrier is too low for the theory, or from a molecule that the method binds by under 3kT. They haven't been checked against measurements, and aren't rates of growth or etching.", "tables": [{"of": "From the gas over the saddle. It's for a free site and an ideal gas at 1 Torr, and holds while adsorbed molecules mostly desorb again. None is given where they would mostly fill the site.", "rates": [{"celsius": 400, "log10_per_second": {"r²SCAN+rVV10": -5.1, "HSE06-D3(BJ)": -4.4, "rev-vdW-DF2": -5.1, "RPBE": -9.6, "ωB97M-V": -5.8}, "spread_in_decades": 1.4}, {"celsius": 550, "log10_per_second": {"r²SCAN+rVV10": -4.1, "HSE06-D3(BJ)": -3.5, "rev-vdW-DF2": -4.1, "RPBE": -7.8, "ωB97M-V": -4.7}, "spread_in_decades": 1.2}, {"celsius": 700, "log10_per_second": {"r²SCAN+rVV10": -3.3, "HSE06-D3(BJ)": -2.9, "rev-vdW-DF2": -3.4, "RPBE": -6.5, "ωB97M-V": -3.9}, "spread_in_decades": 1.0}]}, {"of": "From the path's start over the saddle. The molecule can desorb instead, so this doesn't rank gases by how readily they react.", "rates": [{"celsius": 400, "log10_per_second": {"r²SCAN+rVV10": 2.4, "HSE06-D3(BJ)": 1.7, "rev-vdW-DF2": 3.1, "RPBE": null, "ωB97M-V": 1.4}, "spread_in_decades": 1.7}, {"celsius": 550, "log10_per_second": {"r²SCAN+rVV10": 4.2, "HSE06-D3(BJ)": 3.6, "rev-vdW-DF2": 4.8, "RPBE": null, "ωB97M-V": 3.4}, "spread_in_decades": 1.4}, {"celsius": 700, "log10_per_second": {"r²SCAN+rVV10": 5.5, "HSE06-D3(BJ)": 5.0, "rev-vdW-DF2": 6.0, "RPBE": null, "ωB97M-V": 4.8}, "spread_in_decades": 1.2}]}]}, "states": {"about": "All of these are r²SCAN+rVV10's, unless a key names another method. An atom's number is its place in the cell, and a bonded neighbour is any atom within about 1.3 times the sum of the covalent radii, which at a saddle can be a mere contact. Energies count from the surface before the step, with any arriving gas far away. An imaginary wavenumber is from DFT's curvature along a direction that the optimiser's model gave, so its size is a lower limit. Bader's charges are left out where their basins were doubtful, and on a slab with covalent bonds between like atoms, where their signs can mislead. Löwdin's are on another scale, and are too positive by the electrons that their orbitals miss, as their mean shows. A slab's gap and edges are those of the whole thin slab at its k-points, surface states and underside included, so they aren't the material's own. Those points omit Γ, so they can overstate even the slab's gap, and serve only to compare states. Where a molecule has no bound empty level, its LUMO is a state of its box. The dipole is the whole cell's, and is positive where its positive end is on top.", "in_order": [{"state": "the surface before the step", "is": "a minimum", "lengths_Å": {"As97–As98": 2.49}, "bonded_neighbours_Å": {"As97": "As4 2.45, As98 2.49, As99 2.50", "As98": "As6 2.45, As99 2.49, As97 2.49"}, "loewdin_charges_e": {"As97": 0.08, "As98": 0.08, "mean of all atoms": 0.03}, "gap_eV": {"r²SCAN+rVV10": 1.37, "HSE06-D3(BJ)": 1.68}, "band_edges_from_the_vacuum_eV": {"r²SCAN+rVV10": {"highest_filled": -5.44, "lowest_empty": -4.07}, "HSE06-D3(BJ)": {"highest_filled": -5.61, "lowest_empty": -3.93}}, "dipole_e_Å": -1.62}, {"state": "the arriving gas", "is": "a molecule of AlC₃H₉", "lengths_Å": {"Al103–C104": 1.95}, "bonded_neighbours_Å": {"Al103": "C112 1.95, C108 1.95, C104 1.95", "C104": "H106 1.09, H107 1.09, H105 1.10, Al103 1.95"}, "loewdin_charges_e": {"Al103": 1.21, "C104": -0.89, "mean of all atoms": 0.03}, "homo_lumo_gap_eV": {"r²SCAN+rVV10": 5.76, "HSE06-D3(BJ)": 6.41}}, {"state": "the path's start", "is": "a minimum", "energy_eV": -0.7, "lengths_Å": {"Al103–As98": 2.71, "C104–As97": 4.86, "Al103–C104": 1.96, "As97–As98": 2.47}, "bonded_neighbours_Å": {"As97": "As4 2.44, As98 2.47, As99 2.51", "As98": "As6 2.43, As97 2.47, As99 2.48, Al103 2.71", "Al103": "C104 1.96, C108 1.97, C112 1.98, As98 2.71", "C104": "H106 1.09, H107 1.09, H105 1.10, Al103 1.96"}, "loewdin_charges_e": {"As97": 0.09, "As98": 0.15, "Al103": 0.98, "C104": -0.87, "mean of all atoms": 0.03}, "gap_eV": {"r²SCAN+rVV10": 1.37, "HSE06-D3(BJ)": 1.68}, "dipole_e_Å": -1.81}, {"state": "the saddle", "is": "a saddle", "energy_eV": 0.62, "lengths_Å": {"Al103–As98": 2.56, "C104–As97": 2.25, "Al103–C104": 2.25, "As97–As98": 2.56}, "angles_deg": {"C104–Al103–As98": 94, "As97–As98–Al103": 66, "Al103–C104–As97": 77, "As98–As97–C104": 94}, "imaginary_wavenumber_per_cm": 91, "bonded_neighbours_Å": {"As97": "C104 2.25, As99 2.49, As98 2.56, Al103 2.80", "As98": "As6 2.42, As99 2.47, As97 2.56, Al103 2.56", "Al103": "C108 1.94, C112 1.95, C104 2.25, As98 2.56, As97 2.80", "C104": "H107 1.09, H106 1.09, H105 1.10, Al103 2.25, As97 2.25"}, "loewdin_charges_e": {"As97": 0.29, "As98": 0.12, "Al103": 0.98, "C104": -0.71, "mean of all atoms": 0.03}, "gap_eV": {"r²SCAN+rVV10": 1.38, "HSE06-D3(BJ)": 1.7}, "dipole_e_Å": -0.91, "other_bonds_since_the_reactants": "As4–As97 parted"}, {"state": "the path's end", "is": "a minimum", "energy_eV": 0.55, "lengths_Å": {"Al103–As98": 2.47, "C104–As97": 2.04, "Al103–C104": 2.83, "As97–As98": 2.57}, "bonded_neighbours_Å": {"As97": "C104 2.04, As99 2.47, As98 2.57, Al103 3.02", "As98": "As6 2.42, As99 2.48, As97 2.57, Al103 2.47", "Al103": "C108 1.93, C112 1.94, As98 2.47, As97 3.02", "C104": "H106 1.09, H107 1.09, H105 1.10, As97 2.04"}, "loewdin_charges_e": {"As97": 0.29, "As98": 0.11, "Al103": 0.99, "C104": -0.64, "mean of all atoms": 0.03}, "gap_eV": {"r²SCAN+rVV10": 1.33, "HSE06-D3(BJ)": 1.67}, "dipole_e_Å": -0.75, "other_bonds_since_the_reactants": "As97–Al103 formed, and As4–As97 parted"}]}, "structures": {"about": "Positions in Å of the reacting groups and the atoms that hold them, with the vacuum along +z. The slab is periodic in its plane, so two bonded atoms may be printed a cell apart. The minima and saddles are r²SCAN+rVV10's.", "the path's start": "As4 8.74 2.25 16.85; As6 12.29 4.29 16.83; As97 9.20 3.01 19.13; As98 11.34 4.25 19.06; As99 9.21 5.52 19.16; Al103 13.13 3.82 21.04; C104 12.23 4.76 22.50; H105 12.83 4.72 23.42; H106 12.06 5.82 22.28; H107 11.26 4.32 22.75; C108 13.16 1.85 21.02; H109 13.52 1.43 20.08; H110 13.84 1.49 21.80; H111 12.18 1.40 21.22; C112 14.56 4.75 20.03; H113 15.48 4.77 20.62; H114 14.80 4.27 19.08; H115 14.28 5.79 19.82", "the saddle": "As4 8.71 2.16 17.28; As6 12.33 4.33 16.80; As97 9.69 3.71 19.73; As98 11.73 5.08 19.01; As99 9.49 6.13 19.18; Al103 12.00 3.95 21.29; C104 9.86 4.28 21.91; H105 10.32 3.61 22.65; H106 10.03 5.32 22.17; H107 8.80 4.07 22.01; C108 12.52 2.07 21.20; H109 13.39 1.95 20.56; H110 12.81 1.71 22.19; H111 11.75 1.41 20.81; C112 12.85 5.29 22.41; H113 12.75 5.05 23.48; H114 13.93 5.32 22.20; H115 12.46 6.29 22.26", "the path's end": "As4 8.67 2.08 17.33; As6 12.34 4.36 16.82; As97 9.88 3.97 19.90; As98 11.83 5.35 18.97; As99 9.57 6.32 19.21; Al103 12.67 4.27 21.03; C104 9.98 4.45 21.88; H105 10.59 3.75 22.45; H106 10.27 5.48 22.10; H107 8.95 4.30 22.21; C108 13.21 2.43 20.84; H109 14.16 2.38 20.30; H110 13.39 1.95 21.81; H111 12.50 1.82 20.28; C112 13.13 5.55 22.41; H113 12.93 5.16 23.41; H114 14.20 5.76 22.35; H115 12.61 6.50 22.31"}, "notes_on_the_results": {"doubts": ["By the path's end, As4–As97 parted too. The equation doesn't show that, and the energies include it."]}, "run_times": ["relaxations with the learned potential PET-MAD and D3(BJ) (102 atoms): 26 s on 8 vCPUs (AMD EPYC).", "search for the step's paths with the learned potential PET-MAD and D3(BJ) (115 atoms): 2,544 s on 16 vCPUs (AMD EPYC).", "r²SCAN+rVV10 relaxation in our DFT code, with the learned potential PET-MAD choosing the steps, 8 runs (102 to 115 atoms): 94 to 480 s each on 16 vCPUs (AMD EPYC, AMD EPYC 9755, Intel Xeon).", "r²SCAN+rVV10 single point in our DFT code, with a search for lower electronic states, 11 runs (102 to 115 atoms): 210 to 965 s each on 16 vCPUs (AMD EPYC, AMD EPYC 9755, Intel Xeon, Intel Xeon 6975P-C).", "r²SCAN+rVV10 relaxation of a molecule in our DFT code, with the learned potential PET-MAD choosing the steps (13 atoms): 23 s on 8 vCPUs (AMD EPYC).", "r²SCAN+rVV10 single point of a molecule in our DFT code, with a search for lower electronic states (13 atoms): 24 s on 8 vCPUs (AMD EPYC).", "r²SCAN+rVV10 search for saddles and their ends in our DFT code, with the learned potential PET-MAD choosing the steps (115 atoms): 2,999 s on 16 vCPUs (AMD EPYC).", "rev-vdW-DF2 single point in our DFT code, with a search for lower electronic states, 2 runs (102 to 115 atoms): 129 to 432 s each on 16 vCPUs (AMD EPYC, AMD EPYC 9755).", "RPBE single point in our DFT code, with a search for lower electronic states, 2 runs (102 to 115 atoms): 130 to 374 s each on 16 vCPUs (AMD EPYC, AMD EPYC 9755).", "HSE06-D3(BJ) single point in our DFT code, with a search for lower electronic states (115 atoms): 63 s on one H100.", "ωB97M-V single point in our DFT code, with a search for lower electronic states (115 atoms): 156 s on one H100.", "rev-vdW-DF2 single point of a molecule in our DFT code, with a search for lower electronic states (13 atoms): 16 s on 8 vCPUs (AMD EPYC).", "RPBE single point of a molecule in our DFT code, with a search for lower electronic states (13 atoms): 10 s on 8 vCPUs (AMD EPYC).", "HSE06-D3(BJ) single point of a molecule in our DFT code, with a search for lower electronic states (13 atoms): 24 s on 8 vCPUs (AMD EPYC).", "ωB97M-V single point of a molecule in our DFT code, with a search for lower electronic states (13 atoms): 51 s on 8 vCPUs (AMD EPYC).", "HSE06-D3(BJ) single point in our DFT code, with a search for lower electronic states (102 atoms): 40 s on one H200.", "ωB97M-V single point in our DFT code, with a search for lower electronic states (102 atoms): 136 s on one H200.", "rev-vdW-DF2 single points on 3 structures in our DFT code, with a search for lower electronic states (115 atoms): 601 s on 16 vCPUs (AMD EPYC).", "RPBE single points on 3 structures in our DFT code, with a search for lower electronic states (115 atoms): 757 s on 16 vCPUs (AMD EPYC).", "HSE06-D3(BJ) single points on 3 structures in our DFT code, with a search for lower electronic states (115 atoms): 126 s on one H100.", "ωB97M-V single points on 3 structures in our DFT code, with a search for lower electronic states (115 atoms): 444 s on one H100.", "r²SCAN+rVV10 force constants by finite differences in our DFT code, 4 runs (102 to 115 atoms): 700 to 5,981 s each on 16 vCPUs (AMD EPYC, Intel Xeon).", "r²SCAN+rVV10 force constants by finite differences in our DFT code (13 atoms): 209 s on 8 vCPUs (AMD EPYC).", "search for the lowest product with the learned potential PET-MAD and D3(BJ) (115 atoms): 370 s on 16 vCPUs (AMD EPYC)."]}